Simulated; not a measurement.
{"formula": "Sr5Ca7", "space_group": "Pmm2", "property": "electric field gradients and quadrupole couplings", "method": {"name": "r²SCAN", "program": "dft", "known_error": "In our tests on 74 crystals, 83 quadrupole couplings of various elements lay typically 10% from the measured ones, and within 25% four times in five, though small ones can be far off."}, "caution": "Some of these results are doubtful; see the notes after them.", "values": {"sites": null}, "structure": {"cell": {"a": 4.106, "b": 12.353, "c": 11.484}, "sites": [["Sr", "1a", 0, 0, 0], ["Sr", "2g", 0, 0.3385, 0.4795], ["Sr", "2h", 0.5, 0.1675, 0.7342], ["Ca", "1a", 0, 0, 0.4689], ["Ca", "1d", 0.5, 0.5, 0.2207], ["Ca", "1d", 0.5, 0.5, 0.75], ["Ca", "2g", 0, 0.3361, 0.9908], ["Ca", "2h", 0.5, 0.1715, 0.2359]], "relaxed_in": "r²SCAN", "starting_structure": "a calculated one from the Alexandria database"}, "ground_state": {"method": "r²SCAN", "program": "dft", "energy_above_hull_meV_per_atom": 30, "magnetic_order": "none", "kind_of_order_is_decided_in_this_method": false}, "notes_on_the_results": {"notes": ["The gradients are for atoms at rest. Vzz is the tensor's principal value of largest size, in 10²¹ V/m², and η its asymmetry. C_Q is the size of eQVzz/h, for ⁴³Ca, which has spin 7/2 and Q = −40.8 mb (Stone, IAEA, INDC(NDS)-0833, 2021). A site's number counts its element's sites in the structure's order. None is given as a value, since a gradient at Ca didn't settle.", "At Ca1, Vzz = −0.37 along b and η = 0.71, so ⁴³Ca has C_Q = 0.363 MHz and its highest NQR line at 0.074 MHz. A coarser mesh of k-points changes it by 22%.", "At Ca2, Vzz = +0.23 along b and η = 0.76, so ⁴³Ca has C_Q = 0.226 MHz and its highest NQR line at 0.045 MHz. A coarser mesh of k-points changes it by 13%.", "The gradient at Ca3 didn't settle, since its Vzz of about +0.19 changes by 0.05 on a coarser mesh of k-points.", "At Ca4, Vzz = +0.199 at 32° to its shortest bond (to Ca) and η = 0.58, so ⁴³Ca has C_Q = 0.196 MHz and its highest NQR line at 0.041 MHz. A coarser mesh of k-points changes it by 19%.", "At Ca5, Vzz = −0.49 at 36° to its shortest bond (to Ca) and η = 0.91, so ⁴³Ca has C_Q = 0.488 MHz and its highest NQR line at 0.095 MHz. A coarser mesh of k-points changes it by 9%.", "Vzz at other sites: Sr1 +0.92, Sr2 −0.80 (with η = 0.95, so of unsure sign), Sr3 −1.34.", "At another element's site that isn't called unsure, a coarser mesh of k-points may change the gradient by up to a quarter, or by 0.04 × 10²¹ V/m² where it is small.", "The remaining notes are on the crystal's structure and ground state.", "A rougher run with a net moment of 2 μB held in the primitive cell lay 19.5 meV per atom lower, so a state with moments probably lies lower."]}, "run_times": {"this_property": ["r²SCAN single point with electric field gradients, 2 runs (12 atoms): 14 s (162 k-points) and 28 s (352 k-points) on 16 vCPUs (AMD EPYC)."]}}